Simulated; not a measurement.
{"formula": "La3Co3Cu", "space_group": "Cmcm", "property": "magnetic ground state among collinear orders", "method": {"name": "r²SCAN", "program": "dft", "known_error": "On metals of V to Ni other than oxides and halides in our tests, it told rightly whether a magnet has a net moment or is an antiferromagnet in 82 of 96, made strong magnets' net moments 14% too large on average, and gave moments to 13 of 22 that have no magnetic order. Its competing phases and elements may have used any of our builds. Put on one zero, their energies agreed within 0.13 meV per atom in nine of ten, but about one magnetic run in fifty ended in another state."}, "notes": ["The moments are spins alone, and a site's is that within a sphere whose radius is about 0.4 of its atom's shortest bond.", "A label such as La1 counts that element's sites, in the structure's order.", "r²SCAN puts the magnetic metals Cr, Fe and Co too low in energy beside many of their compounds, so one that has been made can seem unstable, most of all where that element is among its competing phases.", "Plain r²SCAN's moments in the antiferromagnetic metals that we tested were about right where the measured ones are large, but 1 to 2 μB too high where those are about 2 μB or less. Plain r²SCAN also gives moments, small or large, to many metals that have no magnetic order."], "caution": "Some of these results are doubtful; see the notes after them.", "structure": {"cell": {"a": 4.489, "b": 10.414, "c": 12.512}, "sites": [["La", "4c", 0, 0.0287, 0.25], ["La", "8f", 0, 0.2638, 0.6018], ["Co", "4c", 0, 0.3426, 0.25], ["Co", "8f", 0, 0.441, 0.0822], ["Cu", "4a", 0, 0, 0]], "relaxed_in": "r²SCAN", "starting_structure": "a calculated one from the Alexandria database"}, "values": {"magnetic_order": "antiferromagnetic", "kind_of_order_is_decided_in_this_method": true, "net_moment_μB_per_formula_unit": 0.0, "site_moments_μB": {"La1": [0.1, -0.1], "La2": [0.08, -0.08], "Co1": [1.51, -1.51], "Co2": [1.53, -1.53]}, "list_of_orders": [{"order": "the ground state's order (spins opposed in none of the Co2–Co2 pairs at 2.40 Å, none of the Co1–Co1 pairs at 4.48 Å and all of the Co2–Co2 pairs at 4.95 Å)", "energy_meV_per_magnetic_atom": -54}, {"order": "spins opposed in none of the Co2–Co2 pairs at 2.40 Å, all of the Co1–Co1 pairs at 4.48 Å and half of the Co2–Co2 pairs at 4.95 Å", "energy_meV_per_magnetic_atom": -23}, {"order": "parallel spins", "energy_meV_per_magnetic_atom": 0}]}, "ground_state": {"method": "r²SCAN", "program": "dft", "energy_above_hull_meV_per_atom": 82}, "notes_on_the_results": {"notes": ["By their coarse meshes of k-points, the list's energies can be several meV off.", "Spins are parallel out to 4.73 Å, and opposed in all of the Co2–Co2 pairs at 5.01 Å and in none of the Co1–Co2 pairs at 5.06 Å. The spins form alternating (100) layers, 2.2 Å apart.", "This is the lowest state found from 23 collinear starts. The list's distances and energies, per Co, are from rougher runs with fewer k-points, on the structure relaxed from parallel spins. With the two compared states relaxed and with the full k-points, this state lies 58 meV per Co below parallel spins. The list leaves out further states, from +38 up."]}}